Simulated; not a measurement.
{"formula": "Mg3MnN3", "space_group": "P6_3/mmc", "property": "magnetocrystalline anisotropy and orbital moments", "method": {"name": "r²SCAN with spin–orbit coupling, in the projected form, by second variation", "program": "dft", "known_error": "Our tests hardly cover such a crystal, and so don't give its error. r²SCAN has no unique form for spins that can tilt. On 60 random magnets with small cells, in the DFT code but with older PAW data and coarser k-meshes, the spin–orbit part in its multicollinear form, which we trust less, differed from the projected form's by a median of 21%, and had the other sign for 6. In the projected form, second variation came within 10% of self-consistent runs for 56 of the 58 of those that had both."}, "notes": ["The anisotropy is for 0 K, and includes the dipolar energy.", "The remaining notes are on the crystal's structure and ground state.", "r²SCAN can choose the wrong magnetic order, or give one to a crystal that really has none."], "caution": "Some of these results are doubtful; see the notes after them.", "values": {"anisotropy_constant_MJ_per_m3": -0.41, "anisotropy_energy_meV_per_magnetic_atom": -0.22, "easy_plane_at_right_angles_to": "c", "direction_is_clear_of_the_known_error": null}, "structure": {"cell": {"a": 6.857, "c": 4.302}, "sites": [["Mg", "6h", 0.8284, 0.6568, 0.25], ["Mn", "2c", "1/3", "2/3", 0.25], ["N", "6h", 0.1848, 0.3696, 0.25]], "relaxed_in": "r²SCAN", "starting_structure": "a guess, made by putting other elements into another crystal's structure, and relaxing or resizing it with learned potentials"}, "ground_state": {"method": "r²SCAN", "program": "dft", "energy_above_hull_meV_per_atom": 119, "magnetic_order": "antiferromagnetic"}, "notes_on_the_results": {"notes": ["In the calculated order, spins are parallel out to 4.30 Å, and opposed in all of the Mn–Mn pairs at 4.51 Å. The real crystal's pattern can be another.", "These values may be far off, even in sign, since it is an insulator whose Mn has 3 of one spin's d orbitals, and none of the other's, over 80% full, but doesn't lie in an octahedron of anions.", "Spin–orbit coupling is added to the collinear state by second variation. In r²SCAN the spin moments within atomic spheres are Mn ±1.57 μB. Without spin–orbit coupling, and on a rough k-mesh, the gap is about 1.1 eV.", "The spins come out lying in the plane at right angles to c. Along c they cost 0.224 meV per magnetic atom more, so K = −0.41 MJ/m³. In our tests on insulators semilocal functionals have missed by as much as this K, so which direction is easiest is in some doubt.", "In meV per magnetic atom, the energy along a less that along c is made of −0.227 from spin–orbit coupling in second variation and +0.003 from the dipolar fields between the atoms (without a sample's shape). Half the change in each element's spin–orbit energy is Mg +0.000, Mn −0.221, N −0.001. That splits what two elements cause together equally between them, and would add up to the first part if second order were exact.", "Orbital moments projected on orthogonalised (Löwdin) atomic orbitals are all under 0.002 μB.", "The dipolar part is summed over the spin density of the run without spin–orbit coupling. It leaves out each atom's field on itself, taking an atom to be all the points that lie nearest to it. With touching spheres as the atoms, it would be +0.011 meV per magnetic atom, in place of +0.003.", "In its projected form, r²SCAN sees the spin density only along the direction that is being tested, so a tilt of the spins away from that direction has no exchange field.", "The finest k-mesh has 768 points, with a smearing of 0.05 eV. The directions are compared by their free energies at that smearing. The PAW data and the cutoff, of 561 eV, are the defaults of the DFT code.", "The remaining notes are on the crystal's structure and ground state.", "The crystal's relaxation began in space group P6_3/m with 14 atoms in the primitive cell, and ended within 0.03 Å of the higher symmetry of space group P6_3/mmc.", "Another structure of this formula, one built by analogy with a form of Ca₃MnN₃, in space group Cmcm, lies 36 meV per atom below the crystal.", "Without a U, the gap in r²SCAN of a compound with moments on an open d shell can be several times too narrow."]}, "run_times": {"this_property": ["r²SCAN single point (14 atoms, 96 k-points, spin-polarised): 19 s on 4 vCPUs (Intel Xeon).", "NumPy and SciPy, dipolar sum over the spin density: 11 s on 4 vCPUs (Intel Xeon).", "r²SCAN single point with force-theorem magnetic anisotropy, continued from the converged state (14 atoms, 96 k-points, 768-point k-mesh for the non-self-consistent bands, spin-polarised): 99 s on 4 vCPUs (Intel Xeon).", "Together these used 8.6 vCPU-minutes."]}}